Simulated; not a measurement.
{"formula": "CuAs2O4", "space_group": "P4_2/mbc", "property": "relaxed structure and ground state", "method": {"name": "PBE", "program": "dft", "in_general": "The crystal is relaxed with density functional theory in a plane-wave PAW code, using PBE, a GGA functional, with spin. DFT starts from a learned potential's guess (PET-MAD or PET-OMat) where that lies near the starting structure, and from the starting structure too where the guess goes far. A few collinear magnetic orders are tried wherever a moment survives, and the relaxation keeps the starting symmetry unless such an order lowers it. All this is at 0 K, for perfectly ordered crystals, without zero-point energy, spin–orbit coupling, a Hubbard U or long-range dispersion forces."}, "structure": {"cell": {"a": 9.164, "c": 5.645}, "sites": [["Cu", "4d", 0, 0.5, 0.25], ["As", "8h", 0.1537, 0.2156, 0], ["O", "8g", 0.2168, 0.7168, 0.25], ["O", "8h", 0.1131, 0.4081, 0]], "relaxed_in": "PBE", "starting_structure": "a measured one from the Crystallography Open Database", "before_relaxation": {"space_group": "P4_2/mbc", "cell": {"a": 8.592, "c": 5.573}, "sites": [["Cu", "4d", 0, 0.5, 0.25], ["As", "8h", 0.1613, 0.2008, 0], ["O", "8g", 0.2034, 0.7034, 0.25], ["O", "8h", 0.1246, 0.4029, 0]]}}, "values": {"volume_Å3_per_atom": 16.93, "density_g_per_cm3": 3.89, "formation_energy_eV_per_atom": -0.995, "band_gap_eV": 0.98, "least_direct_gap_eV": 0.98, "magnetic_order": "antiferromagnetic", "net_spin_moment_μB_per_formula_unit": 0.0, "largest_atomic_spin_moment_μB": 0.61}, "measured": ["Measured at an unlisted temperature: a = 8.592 Å and c = 5.573 Å (Pertlik, Mineralogy and Petrology, 1975; COD 9009582). The relaxed volume is 15.2% larger. In the measured cell, the relaxed fractional coordinates put every atom within 0.17 Å of its measured place."], "notes_on_the_results": {"notes": ["Relaxed CuAs₂O₄: space group P4_2/mbc, 28 atoms in the primitive cell, 16.93 Å³ per atom, 3.89 g/cm³", "Neighbours: Cu has 6 O (4 at 1.94 and 2 at 2.81 Å) and 2 Cu at 2.82 Å [CuO₄ square, angles 87 to 94°]. As has 3 O (1 at 1.80 and 2 at 1.84 Å) [AsO₃ trigonal pyramid]. O1 has 2 As at 1.84 Å (126° apart) and 1 Cu at 2.81 Å. O2 has 1 As at 1.80 Å and 2 Cu at 1.94 Å.", "The strongest bonds, judged by their lengths, form chains, and the shortest contact between those is Cu–O at 2.81 Å.", "Formation energy: −0.995 eV per atom, from fcc Cu (space group Fm-3m), grey As (space group R-3m) and O₂ molecules.", "Magnetism: antiferromagnetic, with no net moment. Spins are opposed in half of the Cu–Cu pairs at 2.82 Å. The spins form (001) layers 2.8 Å apart, two up and two down. The moments within atomic spheres, whose radii are about 0.4 of each atom's shortest bond and so grow with it, are Cu ±0.61; O2 ±0.14 and 0.00 μB.", "This is the lowest state found from 11 collinear starts. On the structure relaxed from parallel spins, rougher runs with fewer k-points give the states these energies in meV per Cu, by the share of Cu–Cu pairs that are opposed: this order (half at 2.82 Å and none at 6.46 Å), −5.3; half at 2.82 Å and half at 6.46 Å, −5.3; half at 2.82 Å and all at 6.46 Å, −5.2; all at 2.82 Å and all at 6.46 Å, −1.8; parallel, 0. With each relaxed and with the full k-points, this state lies 8.1 meV per Cu below parallel spins. The list leaves out further states, from −1.3 up.", "This order strains the crystal by up to 0.5% and shifts atoms by up to 0.02 Å, which is averaged out in the structure above.", "Band gap (PBE): 0.98 eV, direct. That is in the zone of the magnetic cell, which is twice as large as the crystal's primitive cell and folds its bands."]}, "run_times": {"this_calculation": ["PBE single point, 8 runs (28 atoms): from 27 s to 94 s (both of those: 24 k-points, spin-polarised, light settings) on 4 vCPUs, summing to 5.7 min.", "PBE single point, 6 runs (spin-polarised): from 11 s (28 atoms, 96 k-points) to 22 s (56 atoms, 16 k-points, light settings) on 16 vCPUs, summing to 88 s.", "PBE relaxation, 7 runs (spin-polarised): from 17 s (28 atoms, 108 k-points, 2 steps) to 2.4 min (28 atoms, 54 k-points, 9 steps) on 16 vCPUs, summing to 5.8 min.", "PBE single point with band energies, 3 runs (56 atoms, 54 k-points, spin-polarised): from 46 s (bands at 6 k-points) to 78 s (bands at 56 k-points) on 16 vCPUs, summing to 3.3 min.", "Together these used 3.2 vCPU-hours."]}}